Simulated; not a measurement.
{"formula": "Dy4GaSbS9", "space_group": "Aea2", "property": "relaxed structure and ground state", "method": {"name": "HSEsol", "program": "our DFT code", "in_general": "The crystal is relaxed with density functional theory in our DFT code, a plane-wave PAW code, using HSEsol, a hybrid of PBEsol with a quarter of exact exchange at short range, with spin. DFT starts from a learned potential's guess (PET-MAD or PET-OMat) where that lies near the starting structure, and from the starting structure too where the guess goes far. A few collinear magnetic orders are tried wherever a moment survives, and the relaxation keeps the starting symmetry unless such an order lowers it. All this is at 0 K, for perfectly ordered crystals, without zero-point energy, spin–orbit coupling, a Hubbard U or long-range dispersion forces. Here r²SCAN relaxes each crystal first and searches its magnetic orders. HSEsol then relaxes it again on a coarser k-mesh, and its energy is corrected to the usual mesh by the change that r²SCAN shows between the two. In HSE06, where we tested it, that leaves an error of about 2 meV per atom in an insulator, and up to 20 in a metal. Where both functionals give a crystal no moments and a gap of over 0.15 eV, and r²SCAN shows that the coarser mesh displaces its structure, that is corrected in the same way.", "caveats": ["Holding 4f in the core can leave false steps in formation energy against La and Lu, which keep it in the valence. We haven't measured them in HSEsol. A frozen 4f shell overstates the lanthanides' contraction. In our r²SCAN tests against measured cells, insulators' volumes were typically 2% too large with Pr or Nd and 1 to 2% too small with Dy to Tm, against 0.5% too large with Y, La or Lu.", "HSEsol keeps HSE06's screening length, which HSE06's authors chose partly by its agreement with 13 solids' measured band gaps, and this crystal may have been among them.", "Our PAW files hold the 4f electrons of Dy in the core, as those of a trivalent ion, so its 4f moments and levels are left out unless a method treats that shell by name."]}, "notes": ["Dy is calculated as trivalent, with its 4f electrons held in the core, so their moment and levels are left out. Its PAW file is pslibrary's, regenerated by Quantum ESPRESSO 7.5's atomic code with an added f projector that was set by agreement with VASP.", "Holding 4f in the core can leave false steps in formation energy against La and Lu, which keep it in the valence. We haven't measured them in HSEsol. A frozen 4f shell overstates the lanthanides' contraction. In our r²SCAN tests against measured cells, insulators' volumes were typically 2% too large with Pr or Nd and 1 to 2% too small with Dy to Tm, against 0.5% too large with Y, La or Lu."], "structure": {"cell": {"a": 13.34, "b": 13.644, "c": 13.919}, "sites": [["Dy", "8b", 0.1006, 0.1727, 0], ["Dy", "8b", 0.1036, 0.1092, 0.4529], ["Dy", "8b", 0.1849, 0.1665, 0.7193], ["Dy", "8b", 0.1864, 0.3909, 0.4922], ["Ga", "8b", 0.0911, 0.3946, 0.2276], ["Sb", "8b", 0.1131, 0.4183, 0.7629], ["S", "4a", 0, 0, 0.009], ["S", "4a", 0, 0, 0.6335], ["S", "8b", 0.0121, 0.1957, 0.8209], ["S", "8b", 0.0682, 0.2535, 0.5763], ["S", "8b", 0.0816, 0.0941, 0.2558], ["S", "8b", 0.1, 0.4083, 0.9371], ["S", "8b", 0.1901, 0.3007, 0.1319], ["S", "8b", 0.1976, 0.4881, 0.3169], ["S", "8b", 0.2435, 0.2334, 0.3867], ["S", "8b", 0.2469, 0.0577, 0.0722]], "relaxed_in": "HSEsol", "starting_structure": "a measured one from the Crystallography Open Database", "before_relaxation": {"space_group": "Aea2", "cell": {"a": 13.476, "b": 13.81, "c": 14.011}, "sites": [["Dy", "8b", 0.1007, 0.1714, 0], ["Dy", "8b", 0.1037, 0.1111, 0.448], ["Dy", "8b", 0.183, 0.1655, 0.717], ["Dy", "8b", 0.1869, 0.3905, 0.4901], ["Ga", "8b", 0.0917, 0.3945, 0.2268], ["Sb", "8b", 0.113, 0.4199, 0.7597], ["S", "4a", 0, 0, 0.0085], ["S", "4a", 0, 0, 0.6344], ["S", "8b", 0.0104, 0.1956, 0.8212], ["S", "8b", 0.0681, 0.2534, 0.5738], ["S", "8b", 0.0818, 0.0944, 0.2499], ["S", "8b", 0.0991, 0.4103, 0.9335], ["S", "8b", 0.1902, 0.301, 0.1311], ["S", "8b", 0.1966, 0.4888, 0.3156], ["S", "8b", 0.2453, 0.2338, 0.3845], ["S", "8b", 0.2485, 0.0574, 0.0693]]}}, "values": {"volume_Å3_per_atom": 21.11, "density_g_per_cm3": 5.93, "formation_energy_eV_per_atom": -1.781, "band_gap_eV": 3.03, "least_direct_gap_eV": 3.09, "magnetic_order_without_4f_moments": "none"}, "measured": ["Measured at an unlisted temperature: a = 13.476 Å, b = 13.810 Å and c = 14.011 Å (Chen et al., Journal of the American Chemical Society, 2011; COD 4105843). The relaxed volume is 2.8% smaller. In the measured cell, the relaxed fractional coordinates put every atom within 0.06 Å of its measured place."], "notes_on_the_results": {"notes": ["Relaxed Dy₄GaSbS₉: space group Aea2, 60 atoms in the primitive cell, 21.11 Å³ per atom, 5.93 g/cm³", "Neighbours: Dy1 has 7 S (6 at 2.69 to 2.80 and 1 at 3.33 Å) [2 more S at 3.73 to 3.81 Å]. Dy2 has 7 S (6 at 2.66 to 2.77 and 1 at 3.23 Å) [2 more S at 3.58 to 3.65 Å]. Dy3 has 8 S (6 at 2.68 to 2.79 and 2 at 3.31 to 3.56 Å). Dy4 has 7 S at 2.66 to 2.96 Å [1 more S at 3.75 Å]. Ga has 4 S at 2.26 to 2.29 Å [GaS₄ tetrahedron, angles 106 to 113°]. Sb has 4 S (2 at 2.44, 1 at 2.61 and 1 at 2.80 Å) [SbS₄, all to one side, with angles of 79 to 159°]. S1 has 4 Dy (2 at 2.71 and 2 at 2.91 Å). S2 has 2 Ga at 2.29 Å (110° apart) and 4 Dy (2 at 3.23 and 2 at 3.56 Å). S3 has 1 Ga at 2.26 Å and 2 Dy at 2.73 and 2.78 Å. S4 and S9 have 4 Dy at 2.66 to 2.79 Å. S5 has 2 Sb at 2.44 and 2.61 Å and 2 Dy at 2.77 and 3.31 Å. S6 has 1 Sb at 2.44 Å and 4 Dy (3 at 2.74 to 2.96 and 1 at 3.33 Å). S7 has 1 Ga at 2.27 Å and 3 Dy (1 at 2.76, 1 at 2.80 and 1 at 2.83 Å). S8 has 1 Ga at 2.28 Å, 2 Dy at 2.78 and 2.79 Å and 1 Sb at 2.80 Å. S10 has 4 Dy (1 at 2.66, 2 at 2.69 and 1 at 2.70 Å). The shortest Dy–Sb distance is 3.62 Å, Sb–Sb 3.75 Å, Ga–Ga 3.77 Å, Dy–Ga 3.78 Å, Dy–Dy 3.93 Å and Ga–Sb 3.99 Å.", "Formation energy: −1.781 eV per atom, from hcp Dy (space group P6_3/mmc, with weak antiferromagnetic 5d moments in HSEsol), α-Ga (space group Cmce), rhombohedral Sb (space group R-3m) and orthorhombic S₈ (space group Fddd).", "Magnetism: no moments. Dy's 4f moment is left out, since its 4f electrons are held in the core.", "r²SCAN had relaxed the crystal to 21.94 Å³ per atom.", "Band gap (HSEsol): 3.03 eV, indirect, from a point near k = (0.33, 0, 0) to the zone-boundary point k = (0, 0, 1). The least direct gap is 3.09 eV, at a point near k = (0.33, 0, 0). On this structure r²SCAN's gap is 2.59 eV, from a point near k = (0.33, 0, 0) to a point near k = (0.28, 0, 1), and its least direct gap is 2.66 eV. Here k is in the reciprocal axes of the conventional cell."]}, "run_times": {"this_calculation": ["The learned potential PET-OMat, first guess at the structure, which DFT may not use (60 atoms): 9 s on 4 vCPUs (Intel Xeon).", "Our DFT code, r²SCAN single point, 3 runs (60 atoms): from 29 s (8 k-points, spin-polarised) to 51 s (32 k-points) on 16 vCPUs, summing to 2.1 min.", "Our DFT code, r²SCAN single point (60 atoms, 4 k-points): 16 s on 4 vCPUs (AMD EPYC).", "Our DFT code, r²SCAN relaxation (60 atoms, 8 k-points, 8 steps): 38 s on 16 vCPUs (AMD EPYC).", "Our DFT code, HSEsol relaxation (60 atoms, 4 k-points, 8 steps): 29 min on 32 vCPUs (AMD EPYC).", "Our DFT code, r²SCAN single point with band energies, 2 runs (60 atoms, 8 k-points): 2.1 min (bands at 47 k-points) and 2.8 min (bands at 44 k-points) on 16 vCPUs.", "Our DFT code, HSEsol single point with band energies (60 atoms, 4 k-points, bands at 2 k-points): 4.8 min on 32 vCPUs (AMD EPYC).", "Together these used 20 vCPU-hours."]}}